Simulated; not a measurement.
{"step": "H in the N vacancy → the vacancy + H on a nearby anion, in a cell of charge +2", "site": "a vacancy of N", "place": "1.0 Å into the Al₀.₂₅Ga₀.₇₅N from interface 1, the Ga face, (0001), of GaN under Al₀.₂₅Ga₀.₇₅N", "stack": "Al₀.₂₅Ga₀.₇₅N on GaN(0001)", "series": ["the reactions of one N vacancy (at N161, a vacancy of N) in a stack of Al₀.₂₅Ga₀.₇₅N on GaN(0001), by the reagent", "the step H in the N vacancy → the vacancy + H on a nearby anion, in a cell of charge +2, at the N vacancy of Al₀.₂₅Ga₀.₇₅N in a stack of Al₀.₂₅Ga₀.₇₅N on GaN(0001), by its depth at interface 1, the Ga face, (0001), of GaN under Al₀.₂₅Ga₀.₇₅N"], "model": "The clean cell has 320 atoms and is 12.7 × 11.0 Å in the plane. It repeats 13 Å of GaN and 13 Å of Al₀.₂₅Ga₀.₇₅N, with no vacuum. The cell is a coherent (0001) superlattice of 13 Å of GaN and 13 Å of Al₀.₂₅Ga₀.₇₅N, with GaN's r²SCAN lattice constant in the plane (a = 3.184 Å). The Al₀.₂₅Ga₀.₇₅N is stretched by 0.7%. An alloy is ordered, so that each site's four neighbours have their sublattice's mean composition, and its band edges differ somewhat from a random one's. The stack has no carriers to screen its interfaces' polarisation charges, so each layer has a field, and there is no electron gas. It was built from the ideal lattices, and r²SCAN relaxed its atoms and its period.", "method": "Plane-wave PAW DFT in our DFT code, with waves that fade out about a cutoff of 510 eV and end at 561, the one k-point (¼, ¼, ¼) and 0.01 eV of Gaussian smearing. A model of springs sketched routes for this step, with its possible partners and the sides from which they meet. A learned potential followed those, and proposed 4 routes. The meta-GGA r²SCAN took a single point at each one's top, and relaxed the ends of each, with all atoms free in a fixed lattice. It ran a climbing-image nudged elastic band of five inner images on 3 of them, and the one with about the lowest top is given, with a preference for the named bonds and for low ends. The screened hybrid HSE06 then relaxed that route's ends and band again. The values in the double range-separated hybrid HISS are single points on HSE06's structures. A charge's periodic images are removed by this study's own solution of Komsa and Pasquarello's model for layered dielectrics. A band edge is the bulk's in the same functional, lined up by the potential in its layer. Every functional's start, top and end were solved with a search for lower electronic states. This is one step at one site of one model, and another mechanism can be lower. The energies have no vibrations, tunnelling or temperature.", "known_errors": "Against 10 measured activation energies of H₂'s reaction with dangling bonds and of the H's loss, with zero-point terms, HSE06 was 0.35 eV off on average (16% of their size). That missed our marks, but beat predicting no change between like cases. The others' mean misses were: HISS 0.36 eV (17%), r²SCAN 0.39 eV (18%). At the Si and Ge of a channel, its barriers counted from H₂ in the gas were on average 0.33 eV too low (21%), and its energies to free an H atom 0.48 eV too high (18%). Some of the measured barriers count from H₂ dissolved in the oxide, which could move that first error by 0.1 eV (6%) either way. Those are all in Si, SiGe, SiC or SiO₂, and no other material's, passivant's or step's energy was checked. In 162 cases drawn at random, a wider search from another seed found a top over 0.1 eV lower in r²SCAN for 11, by up to 1.05 eV (65% of its barrier). In 124 cases, VASP's r²SCAN barrier on the same structures differed by 0.01 eV on average (0.9%).", "notes": ["In r²SCAN another route's end, with the products placed otherwise, lies 0.55 eV under this one's, so the barrier from there is that much higher."], "conventions": "The reaction energy is the end's less the start's. Each is this route's own local minimum, with the reactants or the products side by side, and their lowest form can lie well under it. Atoms keep their numbers in the clean stack, but for added ones and the site's own H, which follow those, and z runs across the layers. Each near atom is given in one periodic image, so a bond may cross the cell's edge. An IAO charge is an atom's charge in our DFT code's intrinsic atomic orbitals. This thin cell's gap is wider than the bulk's, so it can hold a carrier on atoms that it would leave in a thick layer.", "bonds_in_HSE06": {"formed": ["N141–H321"]}, "barrier_eV": {"HSE06": 2.38, "HISS": 2.64, "r²SCAN": 2.29}, "reverse_barrier_eV": {"HSE06": 0.89, "HISS": 0.96, "r²SCAN": 0.75}, "reaction_energy_eV": {"HSE06": 1.49, "HISS": 1.68, "r²SCAN": 1.54}, "agreement_of_the_functionals": {"spread_of_the_barrier": "0.35 eV, or 15% of HSE06's barrier", "all_give_the_reaction_energy_one_sign": true}, "paths": {"HSE06": {"distance_along_it_angstrom": [0.0, 0.57, 1.25, 1.89, 2.3, 2.65, 3.09], "uncorrected_energy_eV": [0.0, 0.13, 1.01, 2.39, 1.66, 1.51, 1.49], "lengths_angstrom": {"N141–H321": [3.28, 2.81, 2.2, 1.47, 1.05, 1.03, 1.03], "Ga145–H321": [2.43, 1.97, 1.78, 1.73, 1.86, 2.01, 2.23]}}, "r²SCAN": {"distance_along_it_angstrom": [0.0, 0.6, 1.19, 1.89, 2.31, 2.68, 3.12], "uncorrected_energy_eV": [0.0, 0.14, 0.86, 2.3, 1.67, 1.56, 1.54], "lengths_angstrom": {"N141–H321": [3.27, 2.76, 2.24, 1.46, 1.05, 1.03, 1.03], "Ga145–H321": [2.39, 1.92, 1.75, 1.72, 1.86, 2.04, 2.28]}}}, "hydrogen's_vibrations_in_r²SCAN": {"moving_atoms_with_all_others_held": ["H321"], "harmonic_modes_per_cm": {"start": [656, 668, 719], "top": ["1335i", 755, 1528], "end": [691, 985, 3157]}, "zero_point_energy_to_add_eV": {"barrier": {"H": 0.015, "D": 0.01}, "reverse_barrier": {"H": -0.158, "D": -0.112}, "reaction_energy": {"H": 0.173, "D": 0.122}}}, "rates": {"about": "Estimates as (kT/h) exp(−barrier/kT), with any zero-point term above, and with no entropy or tunnelling. They are for atoms that already lie as at that end, so the supply of a reactant isn't in them. A barrier under 0.15 eV has none, nor has a path with no top between its ends, or an end that is held or that lies over a dip. The isotope ratio is from the harmonic partition functions of the modes above. An error of 0.1 eV is a factor of 18 at 125 °C, and of 6 at 400 °C.", "forward at 125 °C": {"log10_per_second": {"HSE06": -17.4, "HISS": -20.7, "r²SCAN": -16.3}, "spread_in_decades": 4.4, "rate_over_that_with_D_for_every_moving_H": 1.1}, "forward at 400 °C": {"log10_per_second": {"HSE06": -4.8, "HISS": -6.7, "r²SCAN": -4.1}, "spread_in_decades": 2.6, "rate_over_that_with_D_for_every_moving_H": 1.3}, "reverse at 125 °C": {"log10_per_second": {"HSE06": 3.7, "HISS": 2.8, "r²SCAN": 5.4}, "spread_in_decades": 2.6, "rate_over_that_with_D_for_every_moving_H": 4.1}, "reverse at 400 °C": {"log10_per_second": {"HSE06": 7.7, "HISS": 7.1, "r²SCAN": 8.7}, "spread_in_decades": 1.6, "rate_over_that_with_D_for_every_moving_H": 2.4}}, "electrons_in_HSE06": {"gap of GaN, eV": 3.21, "start": {"iao_charges": {"H321": -0.17, "Ga189": 0.82, "Ga185": 0.82, "Ga181": 0.82, "Ga145": 0.87, "N141": -0.85}, "localised orbitals over the valence edge of GaN": [{"eV": 3.31, "spin": "both", "filling": 0.0, "largest_shares": {"H321": 0.13, "Ga181": 0.11, "Ga185": 0.08, "N176": 0.04}}]}, "top": {"iao_charges": {"H321": 0.14, "Ga189": 0.63, "Ga185": 0.78, "Ga181": 0.78, "Ga145": 0.77, "N141": -0.82}, "localised orbitals over the valence edge of GaN": [{"eV": -0.34, "spin": "both", "filling": 1.0, "largest_shares": {"H321": 0.13, "N141": 0.12, "Ga189": 0.07, "Ga185": 0.05}}, {"eV": 2.4, "spin": "both", "filling": 0.0, "largest_shares": {"H321": 0.16, "Ga181": 0.14, "Ga185": 0.14, "N141": 0.11}}]}, "end": {"iao_charges": {"H321": 0.29, "Ga189": 0.68, "Ga185": 0.7, "Ga181": 0.71, "Ga145": 0.68, "N141": -0.82}, "localised orbitals over the valence edge of GaN": [{"eV": -0.5, "spin": "both", "filling": 1.0, "largest_shares": {"Ga145": 0.08, "Ga185": 0.06, "Ga181": 0.06, "Ga189": 0.06}}, {"eV": 3.19, "spin": "both", "filling": 0.0, "largest_shares": {"Ga189": 0.23, "Ga145": 0.15, "N205": 0.06, "Ga181": 0.05}}]}}, "ends_in_HSE06": {"start": [{"atom": "H321", "bonds_angstrom": {}}, {"atom": "Ga189", "bonds_angstrom": {"N205": 1.897, "N170": 1.9, "N168": 1.901}, "bond_angles_degrees": [113.8, 114.0, 117.0]}, {"atom": "Ga185", "bonds_angstrom": {"N201": 1.898, "N165": 1.902, "N174": 1.902}, "bond_angles_degrees": [113.8, 113.8, 116.8]}, {"atom": "Ga181", "bonds_angstrom": {"N197": 1.896, "N169": 1.899, "N176": 1.901}, "bond_angles_degrees": [113.9, 114.0, 117.1]}, {"atom": "Ga145", "bonds_angstrom": {"N141": 1.875, "N137": 1.875, "N133": 1.875}, "bond_angles_degrees": [117.9, 117.9, 117.9]}, {"atom": "N141", "bonds_angstrom": {"Ga145": 1.875, "Ga152": 1.949, "Ga154": 1.95, "Ga125": 2.014}, "bond_angles_degrees": [98.9, 108.2, 108.2, 111.3, 114.5, 114.6]}], "end": [{"atom": "H321", "bonds_angstrom": {"N141": 1.025}}, {"atom": "Ga189", "bonds_angstrom": {"N205": 1.896, "N168": 1.953, "N170": 1.954}, "bond_angles_degrees": [111.4, 112.4, 112.5]}, {"atom": "Ga185", "bonds_angstrom": {"N201": 1.926, "N165": 1.932, "N174": 1.935}, "bond_angles_degrees": [110.3, 110.5, 113.6]}, {"atom": "Ga181", "bonds_angstrom": {"N197": 1.925, "N169": 1.931, "N176": 1.934}, "bond_angles_degrees": [110.4, 110.7, 113.8]}, {"atom": "Ga145", "bonds_angstrom": {"N133": 1.907, "N137": 1.908, "N141": 1.987}, "bond_angles_degrees": [108.9, 109.0, 113.8]}, {"atom": "N141", "bonds_angstrom": {"H321": 1.025, "Ga145": 1.987, "Ga125": 2.21}, "bond_angles_degrees": [89.7, 106.9, 163.4]}]}, "near_atoms_in_HSE06_angstrom": {"start": {"H321": [1.05, -0.62, 1.24], "N141": [-0.55, 0.32, -1.46], "Ga145": [1.05, -0.61, -1.18], "Ga189": [-0.69, 0.4, 1.82], "Ga152": [-0.54, 2.17, -0.84], "Ga154": [-2.15, -0.62, -0.84], "N168": [-0.5, 2.16, 1.13], "N170": [-2.12, -0.65, 1.13], "N133": [2.66, 0.32, -1.46], "N137": [1.05, -2.46, -1.46], "Ga185": [1.05, -2.62, 1.82], "Ga181": [2.8, 0.4, 1.83], "Ga125": [-0.57, 0.33, -3.47], "N174": [-0.57, -3.34, 1.13], "N176": [2.6, 2.16, 1.13], "N205": [-0.51, 0.29, 3.71], "N134": [-3.72, 0.31, -1.46], "N140": [-2.13, 3.06, -1.46], "N97": [1.05, -0.61, -4.01], "Ga121": [1.05, -2.48, -3.47], "Ga117": [2.67, 0.33, -3.47], "Ga149": [2.66, -3.37, -0.84], "Ga153": [4.25, -0.62, -0.84], "N169": [4.23, -0.65, 1.13], "N165": [2.67, -3.34, 1.13], "Al209": [1.05, -0.61, 4.33], "N197": [2.61, 0.29, 3.71], "N201": [1.05, -2.41, 3.71]}, "top, those over 0.1 Å from the start": {"H321": [0.0, 0.0, 0.0], "N141": [-0.52, 0.3, -1.34], "Ga145": [1.18, -0.68, -1.07], "Ga189": [-0.6, 0.35, 1.78]}, "end, those over 0.1 Å from the start": {"H321": [-0.75, 0.42, -0.33], "N141": [-0.51, 0.3, -1.32], "Ga145": [1.15, -0.66, -0.79], "Ga189": [-0.57, 0.33, 1.82], "Ga152": [-0.51, 2.32, -0.85], "Ga154": [-2.28, -0.72, -0.85], "Ga185": [1.06, -2.49, 1.77], "Ga181": [2.69, 0.33, 1.77]}}, "other_routes_in_r²SCAN": ["It came to the given one's energies again.", "Its top lies 0.09 eV over the given one's."], "run_times": ["r²SCAN relaxation in our DFT code (320 atoms): 90 s on 16 vCPUs (AMD EPYC).", "r²SCAN single point with a search for lower states in our DFT code, 4 runs (320 atoms): 120 to 209 s each on 32 vCPUs (AMD EPYC).", "sketches of the reaction's routes from a model of springs: 5 s on 2 vCPUs (AMD EPYC).", "searches for saddles and their ends with a learned potential, and not DFT (320 atoms): 46 s on one shared H100.", "r²SCAN single point in our DFT code, 4 runs (320 atoms): 67 to 85 s each on 16 vCPUs (AMD EPYC).", "r²SCAN relaxation of a reaction's end in our DFT code, 8 runs (320 atoms): 76 to 114 s each on 16 vCPUs (AMD EPYC).", "r²SCAN elastic band in our DFT code, 3 runs (320 atoms): 424 to 469 s each on 32 vCPUs (AMD EPYC).", "HSE06 relaxation in our DFT code (320 atoms): 226 s on 32 vCPUs (AMD EPYC).", "HSE06 single point with a search for lower states in our DFT code, 3 runs (320 atoms): 47 to 52 s each on one H200.", "HSE06 relaxation of a reaction's end in our DFT code, 2 runs (320 atoms): 149 to 259 s each on 32 vCPUs (AMD EPYC).", "HSE06 elastic band in our DFT code (320 atoms): 4,030 s on 60 vCPUs (Intel Xeon).", "HSE06 single point with a search for lower states in our DFT code (320 atoms): 59 s on one H100.", "HISS single point with a search for lower states in our DFT code, 3 runs (320 atoms): 63 to 78 s each on one H200.", "HISS single point with a search for lower states in our DFT code (320 atoms): 76 s on one H100.", "r²SCAN displacements of hydrogen in our DFT code, 3 runs (320 atoms): 264 to 394 s each on 16 vCPUs (AMD EPYC)."]}